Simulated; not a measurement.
{"formula": "C18H10S2", "space_group": "P2_1/c", "property": "spin–orbit splittings at the band edges", "method": {"name": "r²SCAN with spin–orbit coupling", "program": "dft", "known_error": "In our tests on 11 semiconductors with no atom heavier than tellurium, r²SCAN's split-off energies were typically 5% under the measured ones (in Carrier and Wei, arXiv:cond-mat/0403409), while its gaps are usually too narrow, and its spin splittings have had only one test against measurement (Sakano et al., arXiv:1205.3005)."}, "notes": ["The bands, and so the gap, were made self-consistent with spin–orbit coupling, with no atom moved.", "The crystal has an inversion, which with time reversal keeps every level twofold, so no band's spins are split.", "Coordinates of k are in the reciprocal axes of the conventional cell.", "The remaining notes are on the crystal's structure and ground state.", "In a crystal of molecules, the gap in r²SCAN+rVV10 was typically 35 to 45% narrower than by G₀W₀ in our tests."], "structure": {"cell": {"a": 12.434, "b": 3.916, "c": 14.842, "beta": 121.82}, "sites": [["C", "4e", 0.0326, 0.1768, 0.4359], ["C", "4e", 0.0924, 0.5757, 0.1064], ["C", "4e", 0.1265, 0.1043, 0.5406], ["C", "4e", 0.1911, 0.6391, 0.2129], ["C", "4e", 0.2547, 0.2075, 0.5833], ["C", "4e", 0.3161, 0.5364, 0.2532], ["C", "4e", 0.3341, 0.7127, 0.9022], ["C", "4e", 0.3467, 0.1394, 0.6857], ["C", "4e", 0.3969, 0.6253, 0.362], ["H", "4e", 0.0582, 0.1805, 0.8872], ["H", "4e", 0.2763, 0.1505, 0.0318], ["H", "4e", 0.3718, 0.6143, 0.9813], ["H", "4e", 0.4434, 0.2226, 0.7175], ["H", "4e", 0.4972, 0.5687, 0.4086], ["S", "4e", 0.1754, 0.6632, 0.8091]], "relaxed_in": "r²SCAN+rVV10", "starting_structure": "a measured one from the Crystallography Open Database"}, "values": {"r²SCAN_gap_without_the_coupling_eV": 2.1, "r²SCAN_gap_with_the_coupling_eV": 2.1, "valence_top_at": "zone-boundary point k = (0.5, 0.5, −0.5)", "conduction_bottom_at": "zone-boundary point k = (0.5, 0.5, −0.5)", "valence_spin_splitting_meV": 0, "valence_spin_splitting_coefficient_α_eV_Å": 0, "conduction_spin_splitting_meV": 0, "conduction_spin_splitting_coefficient_α_eV_Å": 0}, "ground_state": {"method": "r²SCAN+rVV10", "program": "dft", "energy_above_hull_meV_per_atom": 159, "magnetic_order": "none"}, "notes_on_the_results": {"notes": ["Without the coupling, neither edge is a threefold level that lies clear of the other bands, so no split-off energy is given."]}, "run_times": {"this_property": ["r²SCAN single point, 2 runs (60 atoms): 4 s (18 k-points) and 11 s (72 k-points) on 16 vCPUs (AMD EPYC).", "r²SCAN single point with band energies, 3 runs (60 atoms, 18 k-points): from 5 s (bands at 10 k-points) to 13 s (bands at 56 k-points) on 16 vCPUs (AMD EPYC), summing to 28 s.", "r²SCAN+SOC single point with band energies (60 atoms, 18 k-points, with a search for the band edges over many further k-points): 17 s on 16 vCPUs (AMD EPYC).", "Together these used 16 vCPU-minutes."]}}